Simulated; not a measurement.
{"formula": "La2YInO6", "space_group": "P2_1/c", "property": "Bader charges", "method": {"name": "r²SCAN, with Bader's analysis of the density", "program": "our DFT code", "known_error": "In our tests on over 100 crystals, our DFT code's and VASP's mean charges of an element differed by 0.01 e in the median, and by about 0.3 e at most, in perchlorates, where our DFT code's match a calculation with all the electrons."}, "notes": ["A Bader charge is not an oxidation state: in a salt it's usually smaller, and in an alloy it also counts how the atoms share the space.", "Our own script averages the atoms' charges, and gives any maximum of the density on a bond between two like atoms of a non-metal or metalloid to those atoms.", "The remaining notes are on the crystal's structure and ground state.", "The gap in r²SCAN is typically 20 to 30% too narrow, by our tests."], "values": {"mean_charges_e": {"La": 2.13, "Y": 2.18, "In": 1.94, "O": -1.4}, "mean_basin_volumes_Å3": {"La": 18.7, "Y": 11.9, "In": 11.5, "O": 14.3}}, "structure": {"cell": {"a": 5.806, "b": 6.017, "c": 10.169, "beta": 124.36}, "sites": [["La", "4e", 0.2668, 0.0516, 0.7508], ["Y", "2a", 0, 0, 0], ["In", "2d", 0.5, 0, 0.5], ["O", "4e", 0.1321, 0.0521, 0.254], ["O", "4e", 0.2645, 0.6943, 0.0646], ["O", "4e", 0.3742, 0.1995, 0.0643]], "relaxed_in": "r²SCAN", "starting_structure": "a calculated one from the Alexandria database"}, "ground_state": {"method": "r²SCAN", "program": "our DFT code", "energy_above_hull_meV_per_atom": 13, "magnetic_order": "none"}, "run_times": {"this_property": ["Our DFT code, r²SCAN single point with Bader charges (20 atoms, 140 k-points): 16 s on 16 vCPUs (AMD EPYC)."]}}